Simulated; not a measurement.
{"formula": "ZnVSF5", "space_group": "P-1", "property": "surface energy and work function", "of": {"face": "(1 0 0)", "terminations": ["half a plane of F, with S at 0.50 Å beneath it as cut", "half a plane of F, with F at 0.38 Å and F at 0.95 Å beneath it as cut"]}, "method": {"name": "r²SCAN on a slab", "program": "dft", "known_error": "In our r²SCAN tests on four faces of Fe and Ni, work functions were 0.25 to 1.0 eV too low, and Fe's mean surface energy matched measurement; other magnets' are untested."}, "notes": ["The slab was started in the crystal's magnetic order, and no other was tried at the face.", "The surface stress is rough: in our test on one face of a metal, it went from 0.8 to 1.9 N/m with the mesh and the thickness.", "The moments are sizes, for each element's outermost atoms, however deep those lie. Each is within a sphere whose radius is about 0.4 of its atom's shortest bond, so a change in that bond at the face changes the value by that alone.", "The cut leaves half of one plane on each side, and a face that ends in a whole plane can have very different values.", "The cut breaks 2.7 V–F (1.87 to 1.92 Å) and 2.7 Zn–F (2.00 to 2.01 Å) bonds per nm², for the two new faces together.", "The slab's two sides differ, so its energy and stress are their means, and any pair of numbers is in the order of the terminations.", "The slab's atoms weren't shaken in DFT, so any distortion that orders the orbitals at the face may have been missed. In our tests with a U on six faces whose ions have a choice of orbitals, shaking lowered two surface energies, by 12 and 23%.", "The slab is bare and stoichiometric. A learned potential (PET-OMat) chose its cut and starting positions, from which r²SCAN relaxed it, with its middle held. A reconstruction may have been missed, and no other thickness was tried.", "The remaining notes are on the crystal's structure and ground state.", "Without a U, r²SCAN can turn an insulating oxide or halide with moments into a metal.", "r²SCAN can give a metal moments that are too large, or that the real one lacks, and can choose the wrong order."], "caution": "Some of these results are doubtful; see the notes after them.", "structure": {"cell": {"a": 6.185, "b": 6.205, "c": 8.922, "alpha": 91.56, "beta": 103.08, "gamma": 108.74}, "sites": [["Zn", "2i", 0.1005, 0.5239, 0.2282], ["V", "1a", 0, 0, 0], ["V", "1e", 0.5, 0.5, 0], ["S", "2i", 0.1544, 0.6029, 0.4878], ["F", "2i", -0.0356, 0.8126, 0.8228], ["F", "2i", 0.243, 0.5607, 0.8774], ["F", "2i", 0.1292, 0.8132, 0.1248], ["F", "2i", 0.3099, 0.182, -0.015], ["F", "2i", 0.4099, 0.5599, 0.179]], "relaxed_in": "r²SCAN", "starting_structure": "a calculated one from the Alexandria database", "slab": {"atoms": 64, "thickness_A": 11.3, "surface_cell": {"a": 10.73, "b": 11.01, "gamma": 69.6}}}, "values": {"mean_surface_energy_J_per_m2": 0.3, "work_function_eV": [5.07, 6.57], "mean_tensile_surface_stress_averaged_over_directions_N_per_m": 0.1, "outer_atoms_move_out_from_slab_middle_A": [{"F": -0.35}, {"F": -0.15}], "moment_within_spheres_of_topmost_atoms_μB": [{"V": 1.46}, {"V": {"least": 0.35, "greatest": 0.72}}], "their_moment_within_spheres_in_the_crystal_μB": [{"V": 1.15}, {"V": 1.18}]}, "ground_state": {"method": "r²SCAN", "program": "dft", "energy_above_hull_meV_per_atom": 110, "magnetic_order": "antiferromagnetic", "kind_of_order_is_decided_in_this_method": false}, "notes_on_the_results": {"notes": ["Relaxing forms new Zn–F bonds of 1.93 Å in place of severed ones.", "It moves F atoms by up to 1.4 Å, so the values are of a face that has rearranged, and may no longer end as it was cut.", "The atoms of so soft a crystal can stay where the learned potential left them, with forces under the limit, so the outer atoms' moves are unsure.", "In r²SCAN+U (U = 1 eV on V) the crystal has a gap of 0.47 eV. Here it's relaxed and cut without the U, which our slabs keep only for closed shells, or for magnets with a clear gap. The slab's d or f electrons may still have settled in other orbitals than the crystal's, which isn't checked directly.", "Another cut of this face gives 0.26 J/m², as the mean of its two sides.", "Another cut of this face gives 0.32 J/m².", "The remaining notes are on the crystal's structure and ground state.", "The crystal's relaxation moved far from the starting structure.", "The magnetic order is undecided, since the lowest states are too close to rank with confidence."]}, "run_times": {"this_property": ["The learned potential PET-OMat, first guess at the structure, which DFT may not use (32 atoms): 11 s on 4 vCPUs (AMD EPYC).", "The learned potential PET-OMat, screening and relaxations of candidate slabs, 4 runs: from 3.5 min (at most 96 atoms, 1 face) to 13 min (at most 96 atoms, 13 faces) on 16 vCPUs (AMD EPYC), summing to 29 min.", "r²SCAN relaxation in a fixed cell, 9 runs (64 atoms, spin-polarised, cell with vacuum): from 7.2 min (16 k-points, 8 steps) to 13 min (16 k-points, 13 steps) on 16 vCPUs (AMD EPYC), summing to 93 min.", "r²SCAN single point, 12 runs (spin-polarised): from 4.6 min (32 atoms, 360 k-points) to 11 min (64 atoms, 48 k-points, cell with vacuum) on 16 vCPUs (AMD EPYC), summing to 94 min.", "r²SCAN single point with band energies, 4 runs (64 atoms, 30 k-points, bands at 14 k-points, spin-polarised, cell with vacuum): 8.8 to 11 min each on 16 vCPUs (AMD EPYC), summing to 39 min.", "Together these used 68 vCPU-hours.", "These runs were for 9 cuts of its faces together."]}}